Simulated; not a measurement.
{"material": "Hf0.5Zr0.5O2 with Ba on 3.12% of the cation sites and compensating vacancies on 1.56% of the O sites, as a (001) film at +2% biaxial strain", "series": ["Hf0.5Zr0.5O2 with 1 X on cation sites and 1 anion vacancy, in a cell of 32 formula units, as a (001) film at +2% strain: the element X changes", "Hf0.5Zr0.5O2 with 1 Ba on cation sites and 1 anion vacancy, in a cell of 32 formula units, as a (001) film: the strain changes", "Fluorite oxides with 1 Ba on cation sites and 1 anion vacancy, in a cell of 32 formula units, as a (001) film at +2% strain: the host changes", "Hf0.5Zr0.5O2 with n Ba on cation sites and n anion vacancies, in a cell of 32 formula units, as a (001) film at +2% strain: the number n changes"], "method": "Plane-wave PAW DFT in our DFT code, with static nuclei, in a neutral periodic cell of 32 formula units, Zr16Hf15BaO63. Structures were searched with the learned potential PET-MAD, which also proposed the steps, and relaxed on r²SCAN+rVV10's forces at the k-point (¼, ¼, ¼). Values in r²SCAN, PBEsol and LDA are each relaxed again in that functional, on its own lattice, and HSE06's are single points on the r²SCAN+rVV10 structures. Energies, gaps and charges are taken on four k-points that include Γ, after a search for lower electronic states, which also tries spin in the main method, and in the others if the gap is narrow. A gap is between the last filled and the first empty level there, a defect's included. The smooth cutoff is centred at 570 eV, or 510 eV in HSE06. The film is a bulk cell with no surfaces, whose plane is held at this strain from the same composition's stress-free polar phase (positive is tensile). It can stretch and shear out of that plane. The polar phase's long axis is a, its polar and spacer layers alternate along b, and its polar axis is c. Space groups are those of the pure oxides. The starting state was tested for a plateau by relaxing its atoms further, towards 0.001 eV/Å, and then its cell if they moved, and any fall of over 0.5 meV per formula unit was kept. The reversed states and any minimum on a route weren't tested so. The cations are in one fixed quasi-random arrangement. Coordinations are Hoppe's effective ones, with their weighted bond lengths. The dopants' and vacancies' sites aren't searched again in the reversed state, so it can differ in energy. Uniform reversal is a climbing elastic band on which the rows of anions along c are held in step, as is the ions' net shift along a and b. The atoms are otherwise free. A barrier is its top over the starting state. That top wasn't tested for a second unstable direction, so a lower way may lie beside it. The polarisation is half the charge that a reversal moves along c, by Berry phases. Those phases, and the images' and the reversed state's energies, are at (¼, ¼, ¼). The steepest slope is the field along c at which the band's own path would run downhill throughout. Nothing is relaxed in a field, so it only estimates the intrinsic coercive field. Real films switch by nuclei and moving walls, at lower fields. The free path holds no atoms, and its barrier depends on the cell's size. It was searched with PET-MAD, on which its way between the saddles rests. The other methods have only the saddle that is highest in the main one.", "known_errors": ["The checks against measurements give mean differences, for r²SCAN+rVV10 unless another method is named. Our marks were set beforehand. A value's is in brackets, and changes between compositions or stresses have to be within 50% of their size, with 80% going the right way.", "The polarisation by the tetragonal route, against spontaneous ones inferred from Y-doped HfO2 films: 12% off on 3 values (mark 20%). This met our marks.", "That polarisation, against √3 times the remanent one of (111) HfO2 films with Ce, Y or Zr: 2.1 times as large on 5 values (mark 20%); the changes are 46% off; 2 of 2 go the right way. This missed our marks. A remanent value counts only the part of a film that is polar and switches.", "The steepest slope of a uniform reversal's energy against its polarisation, on the route where it's least, against the coercive fields along c of (111) HfO2 films with Ce, Y or Zr: 7.7 times as large on 5 values (mark 50%). This missed our marks. Films switch by nuclei and moving walls.", "Barriers have no measured values. Other dopants weren't checked, nor the effects of vacancies or strain.", "VASP's r²SCAN+rVV10 differs by 4% on 22 barriers (of 74 meV per formula unit on average).", "In undoped crystals, on 24 barriers (of 106 meV per formula unit on average), the differences from the RPA are 5% for r²SCAN+rVV10, 7% for r²SCAN, 5% for PBEsol, 9% for LDA and 12% for HSE06.", "The free path is searched twice, the second time harder, and the lower sound one is kept. ", "Our DFT code warns that the Berry phases' mesh is coarse, but 2×2×4 k-points changed 15 polarisations by 0.3% at most.", "Another quasi-random arrangement of the dopants changed 48 uniform barriers by 11% on average, and 37 meV per formula unit at most."], "doubts": ["Some of these results are doubtful; see the notes after them."], "starting_state": {"r²SCAN+rVV10": {"a_b_c_A": [5.377, 5.143, 5.034], "angles_deg": [90.0, 90.2, 90.0], "volume_per_cation_site_A3": 34.81, "by_element": {"Ba": {"coordination": 7.0, "bond_A": 2.616, "bader_charge_e": 1.54}, "Hf": {"coordination": 6.5, "bond_A": 2.138, "bader_charge_e": 2.73}, "Zr": {"coordination": 6.5, "bond_A": 2.153, "bader_charge_e": 2.69}, "O": {"coordination": 3.3, "bond_A": 2.147, "bader_charge_e": -1.36}}, "mean_anion_shifts_from_fluorite_A": {"tetragonal_along_a": 0.377, "polar_along_c": 0.262, "antipolar_along_c": 0.267}, "mean_stress_in_the_plane_GPa": 7.7}, "gap_eV": {"r²SCAN+rVV10": 4.11, "HSE06": 5.19}}, "uniform_reversal": {"by the tetragonal structure": {"motion": "The threefold oxygens go back through their fluorite sites, and the same layers end polar.", "barrier_meV_per_formula_unit": {"r²SCAN+rVV10": 51.4, "PBEsol": 46.0, "LDA": 54.2, "HSE06": 40.9}, "polarisation_uC_per_cm2": {"r²SCAN+rVV10": 40.2, "PBEsol": 41.5, "LDA": 45.1}, "reversed_state's_energy_meV_per_formula_unit": {"r²SCAN+rVV10": 40.8, "PBEsol": 35.5, "LDA": 38.6}, "no_field": "In r²SCAN+rVV10, PBEsol and LDA the band takes another way, or is too irregular for one.", "r²SCAN+rVV10": {"tetragonal_minimum": "none, so the band may pass by other structures", "note": "A structure on the way lies below both polar states, so they're only metastable against it.", "anions'_mean_travel_against_the_cations_A": 0.472, "effective_charge_of_an_anion_over_that_travel_e": -1.88, "images": {"charge_switched_uC_per_cm2": [0.0, 4.2, 9.2, 14.6, 20.2, 26.0, 31.6, 36.6, 40.8, 38.8, 38.4, 39.1, 40.3, 41.5, 43.6, 44.0, 47.9, 48.4, 50.3, 52.3, 54.4, 59.3, 63.6, 68.2, 71.9, 76.6, 80.3], "energy_meV_per_formula_unit": [0.0, 4.6, 13.1, 17.8, 15.6, 6.7, -6.3, -19.6, -22.5, -11.3, 3.6, 19.0, 33.1, 43.3, 48.1, 48.7, 51.3, 51.4, 49.3, 43.4, 34.7, 32.6, 39.5, 44.0, 44.9, 42.8, 40.8], "largest_force_left_eV_per_A": 0.07}}, "top": {"r²SCAN+rVV10": {"a_b_c_A": [5.377, 5.143, 5.072], "angles_deg": [90.7, 86.7, 90.0], "volume_per_cation_site_A3": 35.01, "by_element": {"Ba": {"coordination": 6.8, "bond_A": 2.577, "bader_charge_e": 1.54}, "Hf": {"coordination": 6.1, "bond_A": 2.119, "bader_charge_e": 2.73}, "Zr": {"coordination": 5.9, "bond_A": 2.127, "bader_charge_e": 2.68}, "O": {"coordination": 3.0, "bond_A": 2.127, "bader_charge_e": -1.35}}, "mean_anion_shifts_from_fluorite_A": {"tetragonal_along_a": 0.348, "polar_along_c": -0.021, "antipolar_along_c": -0.056}, "mean_stress_in_the_plane_GPa": 4.7}, "gap_eV": {"r²SCAN+rVV10": 4.48, "HSE06": 5.59}}}, "with the layers changing roles": {"motion": "The spacer layers turn polar as the polar ones turn into spacers. Halfway is the Pbcn structure, or the tetragonal one where the antipolar shift vanishes.", "barrier_meV_per_formula_unit": {"r²SCAN+rVV10": 23.0, "r²SCAN": 16.1, "PBEsol": 19.4}, "HSE06_along_the_band": {"about": "The r²SCAN+rVV10 top is image 10, where the start is 0. HSE06 was run on each inner image whose r²SCAN+rVV10 energy over the start is positive and exceeds 80% of HSE06's at that top, and its highest counts as its top. Its own path wasn't relaxed.", "energy_by_image_meV_per_formula_unit": {"2": 4.8, "3": 5.6, "4": -4.0, "9": 3.9, "10": 13.3, "11": 14.0, "the band's end": 14.2}}, "polarisation_uC_per_cm2": {"r²SCAN+rVV10": 41.5, "r²SCAN": 38.2, "PBEsol": 42.1, "LDA": 45.9}, "steepest_slope_as_a_field_there_and_back_MV_per_cm": {"r²SCAN+rVV10": [15.8, 14.0], "r²SCAN": [17.5, 15.3], "PBEsol": [16.7, 17.2]}, "reversed_state's_energy_meV_per_formula_unit": {"r²SCAN+rVV10": 17.5, "r²SCAN": 14.7, "PBEsol": 16.2, "LDA": 19.9}, "no_field": "In LDA the band takes another way, or is too irregular for one.", "antipolar_shift_near_halfway_A": {"r²SCAN+rVV10": 0.26, "r²SCAN": 0.26, "PBEsol": 0.26, "LDA": 0.25}, "r²SCAN+rVV10": {"note": "A structure on the way lies below both polar states, so they're only metastable against it.", "anions'_mean_travel_against_the_cations_A": 0.488, "effective_charge_of_an_anion_over_that_travel_e": -1.87, "images": {"charge_switched_uC_per_cm2": [0.0, 3.6, 8.8, 15.6, 23.4, 32.5, 39.0, 47.8, 56.1, 66.6, 75.3, 78.7, 82.9], "energy_meV_per_formula_unit": [0.0, 3.9, 12.3, 18.2, 12.5, -5.2, -23.9, -17.6, 9.0, 19.4, 22.9, 20.7, 17.5], "largest_force_left_eV_per_A": 0.03}}, "top": {"r²SCAN+rVV10": {"a_b_c_A": [5.377, 5.143, 5.072], "angles_deg": [90.3, 87.8, 90.0], "volume_per_cation_site_A3": 35.04, "by_element": {"Ba": {"coordination": 6.4, "bond_A": 2.571, "bader_charge_e": 1.54}, "Hf": {"coordination": 6.4, "bond_A": 2.126, "bader_charge_e": 2.73}, "Zr": {"coordination": 6.1, "bond_A": 2.131, "bader_charge_e": 2.68}, "O": {"coordination": 3.2, "bond_A": 2.132, "bader_charge_e": -1.35}}, "mean_anion_shifts_from_fluorite_A": {"tetragonal_along_a": 0.395, "polar_along_c": -0.181, "antipolar_along_c": 0.277}, "mean_stress_in_the_plane_GPa": 4.8}, "gap_eV": {"r²SCAN+rVV10": 4.1, "HSE06": 5.2}}}, "across the cation planes": {"motion": "The threefold oxygens go on through a plane of cations, by the Pbcm structure. That moves charge the opposite way to the other two routes.", "barrier_meV_per_formula_unit": {"r²SCAN+rVV10": 150.2, "r²SCAN": 168.4, "PBEsol": 151.1, "LDA": 140.2, "HSE06": 186.0}, "polarisation_uC_per_cm2": {"r²SCAN+rVV10": 67.7, "r²SCAN": 70.1, "PBEsol": 67.4, "LDA": 65.5}, "steepest_slope_as_a_field_there_and_back_MV_per_cm": {"r²SCAN+rVV10": [15.6, 15.5], "r²SCAN": [16.7, 16.6], "PBEsol": [15.9, 15.8], "LDA": [15.7, 15.8]}, "reversed_state's_energy_meV_per_formula_unit": {"r²SCAN+rVV10": 1.0, "r²SCAN": 1.2, "PBEsol": 0.8, "LDA": 0.6}, "r²SCAN+rVV10": {"anions'_mean_travel_against_the_cations_A": 0.713, "effective_charge_of_an_anion_over_that_travel_e": -2.1, "images": {"charge_switched_uC_per_cm2": [0.0, 8.3, 18.6, 32.4, 49.1, 67.7, 86.2, 102.7, 116.5, 127.0, 135.4], "energy_meV_per_formula_unit": [0.0, 8.6, 36.5, 82.7, 129.6, 149.9, 130.2, 84.3, 38.3, 9.8, 1.0], "largest_force_left_eV_per_A": 0.06}}, "top": {"r²SCAN+rVV10": {"a_b_c_A": [5.377, 5.143, 4.878], "volume_per_cation_site_A3": 33.73, "by_element": {"Ba": {"coordination": 7.6, "bond_A": 2.645, "bader_charge_e": 1.53}, "Hf": {"coordination": 6.4, "bond_A": 2.144, "bader_charge_e": 2.72}, "Zr": {"coordination": 6.2, "bond_A": 2.15, "bader_charge_e": 2.67}, "O": {"coordination": 3.1, "bond_A": 2.138, "bader_charge_e": -1.35}}, "mean_anion_shifts_from_fluorite_A": {"tetragonal_along_a": 0.359, "polar_along_c": 0.599, "antipolar_along_c": 0.599}, "mean_stress_in_the_plane_GPa": 8.9}, "gap_eV": {"r²SCAN+rVV10": 3.6, "HSE06": 4.68}}}}, "easiest_uniform_route": {"r²SCAN+rVV10": "with the layers changing roles", "PBEsol": "with the layers changing roles"}, "lowest_free_path_found": {"search": "PET-MAD relaxed 14 paths, towards 3 reversed states. The one that was kept, by its r²SCAN+rVV10 top, began as the route with the layers changing roles, taken as a moving front. It has 2 high summits in PET-MAD, of which r²SCAN+rVV10 refined 1.", "barrier_meV_per_formula_unit": {"r²SCAN+rVV10": 21.1, "r²SCAN": 15.4, "PBEsol": 17.8, "LDA": 25.5}, "note": "Its rows of oxygen are in step at its top, as at a saddle of uniform reversal, though a single atom can lead the motion there.", "PET-MAD": {"deepest_well_on_the_way_under_both_polar_states_meV_per_formula_unit": 45}, "r²SCAN+rVV10": {"barrier_eV_per_cell": 0.68, "rows_of_oxygen_at_the_top": {"under a fifth of the way": 0, "on their way": 0, "over four fifths of the way": 16}}, "top": {"r²SCAN+rVV10": {"a_b_c_A": [5.377, 5.143, 5.069], "angles_deg": [90.3, 88.0, 90.0], "volume_per_cation_site_A3": 35.03, "by_element": {"Ba": {"coordination": 6.4, "bond_A": 2.572, "bader_charge_e": 1.55}, "Hf": {"coordination": 6.4, "bond_A": 2.128, "bader_charge_e": 2.73}, "Zr": {"coordination": 6.1, "bond_A": 2.133, "bader_charge_e": 2.68}, "O": {"coordination": 3.2, "bond_A": 2.134, "bader_charge_e": -1.35}}, "mean_anion_shifts_from_fluorite_A": {"tetragonal_along_a": 0.392, "polar_along_c": -0.189, "antipolar_along_c": 0.276}, "mean_stress_in_the_plane_GPa": 5.2}, "gap_eV": {"r²SCAN+rVV10": 4.06, "HSE06": 5.16}}}, "changes": {"from": "Hf0.5Zr0.5O2 with Ba on 3.12% of the cation sites and compensating vacancies on 1.56% of the O sites, as a (001) film at 0% biaxial strain", "the barrier to uniform reversal by the tetragonal structure, in meV per formula unit": {"r²SCAN+rVV10": -17.7, "PBEsol": -18.1, "LDA": -9.9, "HSE06": -20.6, "methods_agree_on_the_sign": "yes among these, but there is no value in r²SCAN"}, "the barrier to uniform reversal with the layers changing roles, in meV per formula unit": "Not compared, as the two cases' bands pass by different structures halfway.", "the barrier to uniform reversal across the cation planes, in meV per formula unit": {"r²SCAN+rVV10": 4.6, "r²SCAN": 11.6, "PBEsol": 4.1, "LDA": -4.0, "HSE06": 11.8, "methods_agree_on_the_sign": "no"}, "the barrier on the lowest free path found, in meV per formula unit": {"r²SCAN+rVV10": -8.3, "r²SCAN": -10.6, "PBEsol": -4.6, "LDA": -2.9, "methods_agree_on_the_sign": "yes", "note": "The other case's record lists a doubt on this. The two paths lead to different reversed states, by different routes, which the methods can rank differently. The two paths differ in kind, as only one has its rows in step at its top."}, "the polarisation that reverses by the tetragonal structure, in μC/cm²": {"r²SCAN+rVV10": -6.8, "PBEsol": -6.4, "LDA": -4.4, "methods_agree_on_the_sign": "yes among these, but there is no value in r²SCAN"}, "the polarisation that reverses across the cation planes, in μC/cm²": {"r²SCAN+rVV10": 3.7, "r²SCAN": 4.7, "PBEsol": 3.3, "LDA": 1.7, "methods_agree_on_the_sign": "yes"}}, "r²SCAN+rVV10_structure_at_the_top_with_the_layers_changing_roles": {"cell_A": [[10.755, 0.0, 0.0], [0.0, 10.287, 0.0], [0.393, -0.059, 10.136]], "fractional_positions": {"Ba": "0.9885 0.9798 0.9992", "Hf": "0.0170 0.9997 0.5397; 0.9805 0.2691 0.7803; 0.0244 0.4858 0.5221; 0.9845 0.7662 0.2880; 0.2746 0.2643 0.5223; 0.2628 0.7662 0.5342; 0.4824 0.2410 0.2677; 0.4831 0.2626 0.7843; 0.5108 0.4884 0.0406; 0.5188 0.4868 0.5302; 0.4785 0.7577 0.2839; 0.7339 0.0180 0.7680; 0.7623 0.2686 0.0414; 0.7710 0.2665 0.5319; 0.7599 0.7496 0.0456", "Zr": "0.9851 0.2461 0.2710; 0.0111 0.4951 0.0417; 0.0044 0.7257 0.7450; 0.2273 0.9918 0.2776; 0.2407 0.0166 0.7615; 0.2602 0.2572 0.0382; 0.2372 0.5125 0.2650; 0.2341 0.4902 0.7887; 0.2729 0.7670 0.0263; 0.5282 0.9902 0.0289; 0.5110 0.9917 0.5378; 0.4888 0.7340 0.7634; 0.7293 0.9981 0.2892; 0.7349 0.5080 0.2844; 0.7357 0.5010 0.7913; 0.7619 0.7675 0.5426", "O": "0.1729 0.1099 0.1235; 0.0602 0.0924 0.3613; 0.1868 0.0949 0.5793; 0.0779 0.1101 0.8128; 0.1085 0.3702 0.1660; 0.1672 0.3858 0.4137; 0.1138 0.3617 0.6563; 0.1346 0.3585 0.9124; 0.1778 0.5973 0.0986; 0.0649 0.6014 0.3579; 0.1579 0.6162 0.6302; 0.0706 0.5937 0.8683; 0.1218 0.8452 0.1625; 0.1338 0.8612 0.4105; 0.1153 0.8669 0.6544; 0.1844 0.8760 0.8941; 0.4297 0.1535 0.0971; 0.3159 0.1582 0.3489; 0.4222 0.1515 0.6200; 0.3216 0.1609 0.8636; 0.3610 0.3862 0.1610; 0.4176 0.3704 0.4124; 0.3632 0.3937 0.6575; 0.3896 0.3960 0.9094; 0.4188 0.6441 0.1254; 0.3124 0.6611 0.3650; 0.4167 0.6481 0.5985; 0.3238 0.6485 0.8550; 0.3646 0.8969 0.1549; 0.3857 0.8918 0.4098; 0.3663 0.8864 0.6586; 0.4401 0.8596 0.9138; 0.6753 0.1045 0.1210; 0.5605 0.0926 0.3617; 0.6759 0.1017 0.5958; 0.5701 0.1003 0.8523; 0.6088 0.3617 0.1630; 0.6627 0.3821 0.4187; 0.6129 0.3623 0.6612; 0.6371 0.3639 0.9109; 0.6701 0.5938 0.1121; 0.5633 0.6009 0.3627; 0.6627 0.6122 0.6293; 0.5758 0.6025 0.8773; 0.6060 0.8525 0.1582; 0.6362 0.8612 0.4157; 0.6154 0.8698 0.6698; 0.7087 0.9025 0.9294; 0.9176 0.1782 0.1076; 0.8131 0.1583 0.3596; 0.9211 0.1579 0.6130; 0.8229 0.1612 0.8649; 0.8566 0.4033 0.1645; 0.9104 0.3768 0.4144; 0.8619 0.3980 0.6619; 0.8834 0.4001 0.9140; 0.9243 0.6597 0.1154; 0.8146 0.6619 0.3689; 0.9189 0.6460 0.5978; 0.8294 0.6686 0.8635; 0.8448 0.8756 0.1793; 0.8885 0.8943 0.4283; 0.8721 0.8891 0.6889"}}, "notes_on_the_results": {"doubts": ["In r²SCAN, the reversed state of the route by the tetragonal structure relaxed to a structure nearer to the monoclinic phase. It ended 0.16 Å rms from the pure monoclinic phase, with 0 atoms over 0.7 Å from its sites, and 16% of the way to the tetragonal phase.", "In r²SCAN+rVV10 the band with the layers changing roles passes through a structure 24 meV per formula unit below both polar states. The barrier that is given counts from the start, and the climb out of that structure is larger.", "On the route with the layers changing roles none of HSE06's inner points lies above the end, so it's given no barrier.", "In LDA the band with the layers changing roles settled on another way than in r²SCAN+rVV10, so its top (28.6 meV per formula unit) isn't counted as this route's barrier.", "In PET-MAD the free path passes through a structure 45 meV per formula unit below both polar states. The barrier that is given counts from the start, and the climb out of that structure is larger.", "The structure found as the free path's top lies no higher than an end of its path in HSE06 (12.6 meV per formula unit), so it's no top there, and isn't given as a barrier."]}, "run_times": ["tighter r²SCAN+rVV10 relaxations of the phases in our DFT code, 6 runs (95 atoms): 79 to 114 s each on 8 vCPUs (AMD EPYC 9755, Intel Xeon).", "one route's r²SCAN+rVV10 relaxations and elastic bands in our DFT code, with starts and steps from PET-MAD, 3 runs (95 atoms): 735 to 3,137 s each on 8 vCPUs (AMD EPYC 9755).", "a search for paths with PET-MAD, and its r²SCAN+rVV10 saddles in our DFT code, 2 runs (95 atoms): 1,331 to 2,028 s each on 16 vCPUs (AMD EPYC 9755, Intel Xeon 6975P-C).", "r²SCAN+rVV10 single points in our DFT code, with a search for lower electronic states and Bader charges (95 atoms): 1,951 s on 8 vCPUs (AMD EPYC 9755).", "the phases, bands and saddle relaxed again in r²SCAN, in our DFT code, with steps from PET-MAD (95 atoms): 1,668 s on 8 vCPUs (AMD EPYC 9755).", "tighter r²SCAN relaxations of the phases in our DFT code (95 atoms): 296 s on 8 vCPUs (AMD EPYC 9755).", "r²SCAN single points in our DFT code, with a search for lower electronic states (95 atoms): 902 s on 8 vCPUs (Intel Xeon 6975P-C).", "the phases, bands and saddle relaxed again in PBEsol, in our DFT code, with steps from PET-MAD (95 atoms): 2,005 s on 8 vCPUs (AMD EPYC 9755).", "tighter PBEsol relaxations of the phases in our DFT code (95 atoms): 217 s on 8 vCPUs (AMD EPYC 9755).", "PBEsol single points in our DFT code, with a search for lower electronic states (95 atoms): 195 s on 8 vCPUs (AMD EPYC 9755).", "the phases, bands and saddle relaxed again in LDA, in our DFT code, with steps from PET-MAD (95 atoms): 2,670 s on 8 vCPUs (AMD EPYC 9755).", "tighter LDA relaxations of the phases in our DFT code (95 atoms): 271 s on 8 vCPUs (AMD EPYC 9755).", "LDA single points in our DFT code, with a search for lower electronic states (95 atoms): 236 s on 8 vCPUs (AMD EPYC 9755).", "HSE06 single points in our DFT code, with a search for lower electronic states, 4 runs (95 atoms): 14 to 74 s each on one H100.", "r²SCAN+rVV10 single points in our DFT code, with a search for lower electronic states and Berry phases (95 atoms): 3,866 s on 8 vCPUs (AMD EPYC 9755).", "r²SCAN single points in our DFT code, with a search for lower electronic states and Berry phases (95 atoms): 1,521 s on 8 vCPUs (AMD EPYC 9755).", "PBEsol single points in our DFT code, with a search for lower electronic states and Berry phases (95 atoms): 846 s on 8 vCPUs (AMD EPYC 9755).", "LDA single points in our DFT code, with a search for lower electronic states and Berry phases (95 atoms): 1,235 s on 8 vCPUs (Intel Xeon Platinum 8488C)."]}